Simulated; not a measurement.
{"formula": "TiO2", "space_group": "Pnma", "property": "orbital make-up of the electronic states", "method": {"name": "r²SCAN, with Löwdin's projections of the states", "program": "our DFT code", "known_error": "In our tests on 61 crystals, our DFT code and VASP agreed within 0.05 eV on a centre and 1 point on a share nine times in ten, but another choice of orbitals often changes a share by 10 to 60% of itself, and typically moves a centre by 0.1 eV, or by 0.3 for an early metal's d and 0.7 for a metal's p."}, "notes": ["Our DFT code projects the states on free atoms' orbitals, made orthogonal by Löwdin's method, and our own script averages over energy, so counts and shares are approximate.", "A shell's centre is the mean energy of the middle 80% of its filled states, over all its element's atoms, and its marks are the means around their 10% and 90% points. Its count includes its share of the bonds, so a formally empty shell has one too.", "What a shell has below the lowest energy that is counted, as in the 2s bands of N, O and F, is left out, so its count can be short.", "Energies are from the valence-band top, and states are counted down to −12 eV. A shell may have gaps between its marks, so its centre is a mean and needn't be a level. Weight in a distant band can pull a mark far out, and the centre too.", "The shares of the highest filled and the lowest empty state are means over any states that are degenerate with them. Those within 0.3 eV can differ, since a flatter band nearby can outweigh that state.", "The rest of the states lies in shells that aren't named, such as most elements' outer s, or in no orbital, as between the atoms. Most metals' empty p shells aren't projected on, so their neighbours' counts and shares take in part of that weight.", "The remaining notes are on the crystal's structure and ground state.", "A real form can lie above another if it is made at high pressure or temperature. DFT can also misrank two forms, as r²SCAN puts rutile above anatase, and hcp Co above bcc.", "The gap in r²SCAN is typically 20 to 30% too narrow, by our tests."], "structure": {"cell": {"a": 9.402, "b": 2.959, "c": 4.887}, "sites": [["Ti", "4c", 0.1365, 0.25, 0.0867], ["O", "4c", 0.2648, 0.25, 0.3785], ["O", "4c", 0.4736, 0.25, 0.7075]], "relaxed_in": "r²SCAN", "starting_structure": "a measured one from the Crystallography Open Database"}, "values": {"filled_shells": {"Ti 3d": {"electrons_per_atom": 1.9, "centre_eV": -3.22, "lower_mark_eV": -4.4, "upper_mark_eV": -1.3}, "O 2p": {"electrons_per_atom": 4.9, "centre_eV": -2.39, "lower_mark_eV": -4.3, "upper_mark_eV": -0.7}}, "shares_within_0.3_eV_of_the_valence_band_top_percent": {"O 2p": 95, "Ti 3d": 4, "the rest": 1}, "shares_within_0.3_eV_of_the_conduction_band_bottom_percent": {"Ti 3d": 94, "O 2p": 5, "the rest": 1}, "shares_of_the_highest_filled_state_percent": {"O 2p": 94, "Ti 3d": 5, "the rest": 1}, "shares_of_the_lowest_empty_state_percent": {"Ti 3d": 97, "O 2p": 2, "the rest": 1}}, "ground_state": {"method": "r²SCAN", "program": "our DFT code", "energy_above_hull_meV_per_atom": 57, "magnetic_order": "none"}, "notes_on_the_results": {"notes": ["The remaining notes are on the crystal's structure and ground state.", "The crystal lies 57 meV per atom above another structure of this formula, a measured one (COD 7206075) in space group I4_1/amd."]}, "run_times": {"this_property": ["Our DFT code, r²SCAN single point with density of states (12 atoms, 135 k-points, 1,368-point k-mesh for the density of states): 13 s on 16 vCPUs (AMD EPYC)."]}}